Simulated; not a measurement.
{"formula": "ScNiAs", "space_group": "F-43m", "property": "spin–orbit splittings at the band edges", "method": {"name": "r²SCAN with spin–orbit coupling", "program": "dft", "known_error": "In our tests on 11 semiconductors with no atom heavier than tellurium, r²SCAN's split-off energies were typically 5% under the measured ones (in Carrier and Wei, arXiv:cond-mat/0403409), while its gaps are usually too narrow, and its spin splittings have had only one test against measurement (Sakano et al., arXiv:1205.3005)."}, "notes": ["The bands, and so the gap, were made self-consistent with spin–orbit coupling, with no atom moved."], "caution": "The crystal's structure or ground state is in some doubt; see the notes after the results.", "values": {"r²SCAN_gap_without_the_coupling_eV": 0.58, "r²SCAN_gap_with_the_coupling_eV": 0.55, "valence_top_at": "Γ", "conduction_bottom_at": "X", "valence_split_off_energy_eV": 0.084, "valence_spin_splitting_meV": 0, "conduction_spin_splitting_meV": 0, "conduction_spin_splitting_coefficient_α_eV_Å": 0.06}, "structure": {"cell": {"a": 5.793}, "sites": [["Sc", "4a", 0, 0, 0], ["Ni", "4c", 0.25, 0.25, 0.25], ["As", "4b", 0.5, 0.5, 0.5]], "relaxed_in": "r²SCAN", "starting_structure": "a calculated one from the Open Quantum Materials Database"}, "ground_state": {"method": "r²SCAN", "program": "dft", "energy_above_hull_meV_per_atom": 7, "magnetic_order": "none"}, "notes_on_the_results": {"notes": ["Without the coupling, the valence edge at Γ is a threefold level. With it, the edge there is fourfold, counting spins, and a twofold level lies 84 meV lower, which is the split-off energy.", "Without the coupling, the conduction edge isn't a threefold level that lies clear of the other bands, so it gets no split-off energy.", "Spins at the valence edge: the band's two branches lie within 1 meV of each other. At Γ the level is fourfold, or nearly, so no one linear coefficient describes it.", "Spins at the conduction edge: the band's two branches lie within 1 meV of each other. Near X they part by 2αk, with a linear coefficient α of 0.06 eV Å across [1 0 0] and next to nothing along it. The spins turn the opposite way to k as k goes round the point, in Dresselhaus's pattern. Their component along any one axis makes up at most 50% of their squared length, with each direction of k weighted by its splitting squared. The points that are equivalent to it, or nearly, have other axes, and over them all the share is 33%. Rashba's pattern makes up 0% of the spins' squared length, with the same weights.", "The remaining notes are on the crystal's structure and ground state.", "The crystal lies 7 meV per atom above another structure of this formula, one built by analogy with a form of ScNiP, in space group Pnma.", "At its size, the gap in r²SCAN is typically 20 to 40% too narrow, by our tests, and can be under half the real one."]}, "run_times": {"this_property": ["r²SCAN+SOC single point with band energies (3 atoms, 7×7×7 k-mesh, with a search for the band edges over many further k-points): 14 s on 4 vCPUs (Intel Xeon)."]}}